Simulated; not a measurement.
{"formula": "Mn2FeSn", "space_group": "Imm2", "property": "orbital make-up of the electronic states", "method": {"name": "r²SCAN, with Löwdin's projections of the states", "program": "our DFT code", "known_error": "In our tests on 61 crystals, our DFT code and VASP agreed within 0.05 eV on a centre and 1 point on a share nine times in ten, but another choice of orbitals often changes a share by 10 to 60% of itself, and typically moves a centre by 0.1 eV, or by 0.3 for an early metal's d and 0.7 for a metal's p."}, "notes": ["Our DFT code projects the states on free atoms' orbitals, made orthogonal by Löwdin's method, and our own script averages over energy, so counts and shares are approximate.", "A shell's centre is the mean energy of the middle 80% of its filled states, over all its element's atoms, and its marks are the means around their 10% and 90% points. Its count includes its share of the bonds, so a formally empty shell has one too.", "Energies are from the Fermi level, and states are counted down to −12 eV, or −17 for Sn 5s and Sn 5p. A shell may have gaps between its marks, so its centre is a mean and needn't be a level. Weight in a distant band can pull a mark far out, and the centre too.", "Densities of states are of both spins, and are converged to about 5%, except beside narrow peaks and in dips. Those at the Fermi level are averaged over about 0.1 eV, so beside a steep edge they take in its tail.", "The rest of the states lies in shells that aren't named, such as most elements' outer s, or in no orbital, as between the atoms. Most metals' empty p shells aren't projected on, so their neighbours' counts and shares take in part of that weight.", "These states are calculated without spin–orbit coupling, which would split Sn 5p.", "The remaining notes are on the crystal's structure and ground state.", "r²SCAN puts the magnetic metals Cr, Fe and Co too low in energy beside many of their compounds, so one that has been made can seem unstable, most of all where that element is among its competing phases.", "r²SCAN can give a metal moments that are too large, or that the real one lacks, and can choose the wrong order.", "r²SCAN's large moments on Mn made several metals' volumes over 5% too large in our tests."], "structure": {"cell": {"a": 3.843, "b": 4.097, "c": 7.793}, "sites": [["Mn", "2a", 0, 0, 0], ["Mn", "2b", 0, 0.5, 0.2537], ["Fe", "2a", 0, 0, 0.5073], ["Sn", "2b", 0, 0.5, 0.7519]], "relaxed_in": "r²SCAN", "starting_structure": "a calculated one from the Alexandria database"}, "values": {"filled_shells": {"Mn 3d": {"electrons_per_atom": 5.7, "centre_eV": -2.95, "lower_mark_eV": -4.5, "upper_mark_eV": -1.1}, "Fe 3d": {"electrons_per_atom": 6.8, "centre_eV": -2.52, "lower_mark_eV": -4.2, "upper_mark_eV": -0.7}, "Sn 5s": {"electrons_per_atom": 1.5, "centre_eV": -8.62, "lower_mark_eV": -10.1, "upper_mark_eV": -3.8}, "Sn 5p": {"electrons_per_atom": 3.5, "centre_eV": -3.85, "lower_mark_eV": -6.1, "upper_mark_eV": -1.0}}, "states_at_the_fermi_level_per_eV_per_atom": 0.49, "mean_states_per_eV_per_atom_in_ranges_from_the_fermi_level": {"−1.5 to 0 eV": 0.76, "−0.3 to 0 eV": 0.63, "0 to 0.3 eV": 0.65, "0 to 1.5 eV": 0.68}, "shares_at_the_fermi_level_percent": {"Mn 3d": 43, "Fe 3d": 32, "Sn 5p": 14, "Sn 5s": 1, "the rest": 10}, "states_at_the_fermi_level_per_eV_per_atom_of_its_element": {"Mn 3d": 0.42, "Fe 3d": 0.62, "Sn 5s": 0.015, "Sn 5p": 0.28}}, "ground_state": {"method": "r²SCAN", "program": "our DFT code", "energy_above_hull_meV_per_atom": 58, "magnetic_order": "antiferromagnetic"}, "notes_on_the_results": {"notes": ["Within 1.5 eV of the Fermi level the density of states, per eV and atom and averaged over about 0.1 eV, is highest (1.04) at −1.00 eV. Within 1.5 eV of the Fermi level it is lowest (0.49) at the Fermi level.", "The remaining notes are on the crystal's structure and ground state.", "The crystal's relaxation began in space group F-43m with 4 atoms in the primitive cell, and didn't keep that symmetry."]}, "run_times": {"this_property": ["Our DFT code, r²SCAN single point with density of states (8 atoms, 405 k-points, 2,448-point k-mesh for the density of states, spin-polarised): 45 s on 16 vCPUs (AMD EPYC)."]}}